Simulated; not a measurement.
{"formula": "La3IrO7", "space_group": "Cmcm", "property": "a calculation that gave no result", "of": {"calculation": "a search for hops corrected by DFT", "settings": {"ion": "La", "by": "vacancy", "directions": 3}}, "method": {"name": "a search for hops corrected by DFT, for the crystal as relaxed in r²SCAN", "program": "UPET 0.3.1, and the DFT code"}, "notes": ["The remaining notes are on the crystal's structure and ground state.", "The ground state's band edges weren't searched for again with spin–orbit coupling, so its gap with that may be too wide. The ground state's two gaps alone don't show whether spin–orbit coupling has inverted the bands.", "The magnetic orders were compared without spin–orbit coupling, which is strong on Ir, and can change which is lowest.", "r²SCAN can choose the wrong magnetic order, or give one to a crystal that really has none."], "caution": "The crystal's structure or ground state is in some doubt; see the notes after the results.", "structure": {"cell": {"a": 11.26, "b": 7.448, "c": 7.61}, "sites": [["La", "4a", 0, 0, 0], ["La", "8g", 0.2209, 0.3153, 0.25], ["Ir", "4b", 0, 0.5, 0], ["O", "4c", 0, 0.4112, 0.25], ["O", "8g", 0.13, 0.0309, 0.25], ["O", "16h", 0.1249, 0.3198, 0.5418]], "relaxed_in": "r²SCAN", "starting_structure": "a calculated one from the Materials Project"}, "ground_state": {"method": "r²SCAN", "program": "dft", "energy_above_hull_meV_per_atom": 0, "magnetic_order": "antiferromagnetic"}, "notes_on_the_results": {"notes": ["No barrier is given for La by vacancies in all three directions, since DFT didn't settle the saddle in 10 steps from the learned potential's structure. The search ran in the learned potential PET-OMat, in a supercell of 88 atoms that repeats every 10.2 Å, with the crystal's lattice held. The vacancy is made by removing La³⁺, against a uniform background charge. The crystal's gap is too narrow to tell whether the vacancy keeps that charge, or passes some of it to the bands. In PET-OMat the perfect supercell is slightly unstable: relaxed from small random shifts, its atoms end up to 0.26 Å from their sites, and its energy falls by 0.8 meV per atom, or 0.07 eV in all. The hops are those of the distorted supercell, with one of each kind standing for the rest. As the potential relaxes it, without DFT, the vacancy is lowest at La2. It is 0.06 eV higher at La1. In r²SCAN, with the potential's correction for the cell's size, La1 is the lowest, and La2 is 0.12 eV higher. Energies are counted from the vacancy's lowest form, and the potential's values, with the same correction for the cell's size, are in brackets. Those values and all of the potential's other figures below come from structures that the potential relaxed and DFT didn't. The potential's figures are counted from its own lowest form, which it puts 0.06 eV below the one that is lowest in r²SCAN. The vacancy's hop calculated in r²SCAN is one from La1 to La2, of 3.92 Å, with its saddle at 1.88 eV (1.91). DFT's steps broke off before they had settled the saddle at 1.88 eV, so that energy is only the last step's, and is no result. The potential's own energies, on structures that it relaxed and DFT didn't, give 1.91 eV. Taken as they stand, DFT's give a path in all three directions at 1.88 eV, which includes −0.06 eV for the cell's size, from structures that the potential relaxed and DFT didn't. That figure comes from a run that broke down, so it is no result. The path also needs 1 other kind of hop, with a lower saddle, which only the potential calculated. In the supercell the potential has 1.36 eV for the saddle that limits its own easiest path, and on the same structures, with no atom moved, a second potential, MACE-MPA-0, has 1.21 eV.", "The remaining notes are on the crystal's structure and ground state.", "Without a U, the gap in r²SCAN of a compound with moments on an open d shell can be several times too narrow.", "By the formula's charges, its Ir has four 5d electrons, and in an octahedron spin–orbit coupling usually leaves such an ion with no moment (J = 0). So the real crystal may well have no moments on Ir, and no order of them. In our tests K₂OsBr₆ and Ba₂YIrO₆ kept their moments even with the coupling, though both are really non-magnetic (Warzanowski et al., doi:10.1103/PhysRevB.108.125120, 2023; and Hammerath et al., arXiv:1707.06027, 2017)."]}, "run_times": {"this_calculation": ["The learned potential PET-OMat, relaxations and nudged elastic bands for a vacancy's hops, then single points of the smaller cell in MACE-MPA-0 (87 atoms, at least 5 paths, minima and saddles relaxed again with 263 atoms): 18 min on 16 vCPUs (AMD EPYC).", "The learned potential PET-OMat, finite-difference Hessian to precondition DFT's steps, 3 runs (87 atoms): 51 to 58 s each on 4 vCPUs, summing to 2.7 min.", "r²SCAN single point, 19 runs (87 atoms, 9 k-points, spin-polarised, charged cell): 60 s to 2.9 min each on 16 vCPUs, summing to 28 min.", "Together these used 12 vCPU-hours."]}}